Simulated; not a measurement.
{"formula": "FePd3Au", "space_group": "C2/c", "property": "relaxed structure and formation energy", "method": {"name": "r²SCAN", "program": "dft", "known_error": "On magnetic metals in our tests, it missed measured formation enthalpies by 0.08 eV per atom and volumes by 2% on average. Its competing phases and elements may have used any of our builds. Put on one zero, their energies agreed within 0.13 meV per atom in nine of ten, but about one magnetic run in fifty ended in another state."}, "notes": ["A learned potential took the relaxation's first steps, and DFT finished it. No distortion of lower symmetry was looked for, except any that an order of spins or orbitals brings, so the crystal may be unstable against one.", "The values with spin–orbit coupling rest on a further run, with no atom moved and the spins started along c. All the others leave it out.", "The hull is built from a list of measured and predicted phases of these elements, in the same method. Most of those were relaxed by a learned potential and then loosely by DFT, which in a few left the potential's cell as it was.", "In our tests the cohesive energies of 22 transition metals missed by 0.4 eV per atom on average, and a compound carries its elements' errors in proportion.", "The states at the Fermi level are averaged over about 0.1 eV.", "A label such as Pd1 counts that element's sites, in the structure's order.", "The formation energy is relative to ferromagnetic bcc Fe, fcc Pd (ferromagnetic in r²SCAN, unlike the real metal; the moments lower that metal by about 10 meV per Pd atom) and fcc Au.", "Our list of phases has no other structure of this formula, so none was compared.", "r²SCAN puts the magnetic metals Cr, Fe and Co too low in energy beside many of their compounds, so one that has been made can seem unstable, most of all where that element is among its competing phases. In our tests, the formation energies of CoSb, Co₂P, Zr₂Co, HfCo₂, FeGe, FeSi and Cr₃Si lay about 0.1 to 0.2 eV per atom above measured ones, but those of Pt's alloys with Cr or Fe (CrPt₃, FePt, FePt₃ and Fe₃Pt) lay about as far below.", "r²SCAN can give a metal moments that are too large, or that the real one lacks, and can choose the wrong order."], "values": {"formation_energy_eV_per_atom": -0.121, "energy_above_hull_meV_per_atom": 31, "cohesive_energy_eV_per_atom": 4.2, "band_gap_eV": 0.0, "states_at_fermi_level_per_eV_per_atom": 0.58, "unenhanced_sommerfeld_coefficient_mJ_per_K2_per_mol_of_atoms": 1.36, "density_g_per_cm3": 12.65, "volume_Å3_per_atom": 15.02, "magnetic_order": "ferromagnetic", "kind_of_order_is_decided_in_this_method": true, "net_moment_μB_per_formula_unit": 4.09, "formation_energy_with_spin_orbit_eV_per_atom": -0.127, "band_gap_with_spin_orbit_eV": 0.0, "states_at_fermi_level_with_spin_orbit_per_eV_per_atom": 0.59, "dimensions_of_bonding": 3, "is_polar": false, "nearest_neighbours_Å": {"Fe–Pd": 2.72, "Pd–Pd": 2.74, "Pd–Au": 2.75}, "neighbours": {"Fe": "9 Pd at 2.72 to 2.79 Å and 3 Au at 2.80 Å [cuboctahedron]", "Pd1": "2 Fe at 2.72 Å, 7 Pd (1 at 2.74, 2 at 2.78 and 4 at 2.80 Å) and 3 Au (2 at 2.75 and 1 at 2.83 Å) [cuboctahedron]", "Pd2": "4 Pd (1 at 2.74, 1 at 2.77 and 2 at 2.80 Å), 4 Au at 2.75 Å and 4 Fe (2 at 2.78 and 2 at 2.79 Å) [cuboctahedron]", "Pd3": "3 Fe (1 at 2.72 and 2 at 2.74 Å), 7 Pd at 2.76 to 2.80 Å and 2 Au at 2.77 Å [cuboctahedron]", "Au": "9 Pd (6 at 2.75, 2 at 2.77 and 1 at 2.83 Å) and 3 Fe at 2.80 Å [cuboctahedron]"}, "shortest_distances_of_other_pairs_Å": {"Au–Au": 3.91}, "lowest_mixture_of_other_formulas": [{"formula": "Fe2Pd7", "space_group": "Fmmm", "share_of_atoms": 0.36, "formation_energy_eV_per_atom": -0.157, "structure_is_by_analogy": true}, {"formula": "FePd4Au3", "space_group": "P4/mmm", "share_of_atoms": 0.32, "formation_energy_eV_per_atom": -0.139, "structure_is_by_analogy": true}, {"formula": "FePd2Au", "space_group": "P4/mmm", "share_of_atoms": 0.32, "formation_energy_eV_per_atom": -0.16, "structure_is_from": "OQMD"}], "energy_above_that_mixture_meV_per_atom": 31}, "structure": {"cell": {"a": 4.776, "b": 13.852, "c": 4.777, "beta": 108.14}, "sites": [["Fe", "4e", 0, 0.1466, 0.25], ["Pd", "4e", 0, 0.5525, 0.25], ["Pd", "4e", 0, 0.7504, 0.25], ["Pd", "4e", 0, 0.9503, 0.25], ["Au", "4e", 0, 0.3485, 0.25]], "relaxed_in": "r²SCAN", "before_relaxation": {"source": "a calculated one from the Alexandria database", "space_group": "C2/c", "cell": {"a": 4.827, "b": 13.965, "c": 4.816, "beta": 108.55}, "sites": [["Fe", "4e", 0, 0.1466, 0.25], ["Pd", "4e", 0, 0.5525, 0.25], ["Pd", "4e", 0, 0.7505, 0.25], ["Pd", "4e", 0, 0.9504, 0.25], ["Au", "4e", 0, 0.3482, 0.25]]}}, "run_times": {"relaxation_and_ground_state": ["The learned potential PET-OMat, first guess at the structure, which DFT may not use (10 atoms): 7 s on 4 vCPUs (Intel Xeon).", "r²SCAN single point, 2 runs (10 atoms): 14 s (60 k-points, spin-polarised) and 22 s (336 k-points, light settings) on 4 vCPUs (AMD EPYC).", "r²SCAN single point, 16 runs (spin-polarised): from 13 s (10 atoms, 336 k-points, light settings) to 2.1 min (40 atoms, 96 k-points, light settings) on 16 vCPUs, summing to 12 min.", "r²SCAN relaxation, 2 runs (spin-polarised, 5 steps): 18 s (10 atoms, 240 k-points) and 1.8 min (20 atoms, 324 k-points) on 16 vCPUs (AMD EPYC).", "r²SCAN single point with band energies, 2 runs (10 atoms, 675 k-points, bands at 237 k-points, spin-polarised): 51 to 68 s each on 16 vCPUs (AMD EPYC).", "r²SCAN single point with density of states (10 atoms, 135 k-points, 1,080-point k-mesh for the density of states, spin-polarised): 30 s on 16 vCPUs (AMD EPYC).", "r²SCAN+SOC single point with density of states (10 atoms, 135 k-points, 1,080-point k-mesh for the density of states): 98 s on 16 vCPUs (AMD EPYC).", "Together these used 4.8 vCPU-hours."]}}